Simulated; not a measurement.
{"formula": "Rb2MoO4", "space_group": "Pnma", "property": "dielectric response", "method": {"name": "r²SCAN perturbation theory, at 0 K", "program": "dft", "known_error": "In our tests against measurements, in r²SCAN, electronic permittivities under 5, in transition metals' compounds, were typically 10% off (4 crystals)."}, "notes": ["The indices and the reflectance, at normal incidence, hold well below the gap and above the vibrations, and the polarisability is by Clausius and Mossotti's relation. A single permittivity is a mean over directions, and the single index and the reflectance follow from the mean electronic permittivity. The principal indices are listed lowest first, and the birefringence is their spread.", "Tensors have x along a and y in the plane of a and b, and a Born tensor is that of the atom at its site's listed position, with a row for each direction of the field. An element's sites are numbered in the structure's order.", "The listed frequencies are harmonic, at Γ and transverse, with each degenerate set given once, and a negative one is imaginary. Stability away from Γ wasn't calculated.", "The remaining notes are on the crystal's structure and ground state.", "A real form can lie above another if it is made at high pressure or temperature. DFT can also misrank two forms, as r²SCAN puts rutile above anatase, and hcp Co above bcc.", "In a wide-gap oxide of Ti, V, Nb, Ta, Mo or W, the gap in r²SCAN is typically 0 to 15% below the measured edge of absorption, by our tests."], "caution": "The crystal's structure or ground state is in some doubt; see the notes after the results.", "values": {"static_permittivity": null, "electronic_permittivity": 2.6, "ionic_permittivity": null, "refractive_index": 1.61, "principal_refractive_indices": [1.6, 1.615, 1.624], "birefringence": 0.024, "reflectance_below_the_gap": 0.055, "electronic_polarisability_Å3_per_formula_unit": 11.9, "static_permittivity_tensor": null, "electronic_permittivity_tensor": [[2.64, 0, 0], [0, 2.61, 0], [0, 0, 2.56]], "born_charges_e": [{"site": "Rb1", "mean": 1.33, "tensor": [[1.24, 0, 0.01], [0, 1.33, 0], [-0.08, 0, 1.41]]}, {"site": "Rb2", "mean": 1.25, "tensor": [[1.42, 0, -0.03], [0, 1.21, 0], [0.03, 0, 1.11]]}, {"site": "Mo", "mean": 3.27, "tensor": [[3.39, 0, -0.12], [0, 3.32, 0], [-0.02, 0, 3.1]]}, {"site": "O1", "mean": -1.46, "tensor": [[-1.22, 0, -0.72], [0, -0.87, 0], [-0.65, 0, -2.31]]}, {"site": "O2", "mean": -1.45, "tensor": [[-2.82, 0, 0.22], [0, -0.73, 0], [0.16, 0, -0.79]]}, {"site": "O3", "mean": -1.47, "tensor": [[-1.01, -0.45, 0.35], [-0.48, -2.13, 0.77], [0.25, 0.75, -1.26]]}], "infrared_active_frequencies_cm-1": [-13, 44, 54, 57, 60, 75, 79, 86, 89, 100, 105, 106, 106, 110, 119, 122, 301, 308, 316, 318, 323, 324, 342, 348, 833, 838, 845, 863, 886, 914, 914], "permittivity_that_each_adds": null, "other_optical_frequencies_cm-1": [-27, -27, 22, 30, 38, 42, 47, 53, 53, 57, 57, 67, 69, 75, 75, 77, 80, 80, 91, 93, 97, 101, 101, 108, 115, 115, 116, 118, 121, 302, 305, 309, 313, 313, 314, 325, 327, 330, 335, 342, 349, 828, 838, 838, 840, 841, 859, 875, 912, 912], "highest_polar_longitudinal_frequency_cm-1": 919}, "structure": {"cell": {"a": 8.115, "b": 6.341, "c": 11.11}, "sites": [["Rb", "4c", 0.0006, 0.25, 0.2078], ["Rb", "4c", 0.3364, 0.25, 0.925], ["Mo", "4c", 0.282, 0.25, 0.5806], ["O", "4c", 0.1892, 0.25, 0.4357], ["O", "4c", 0.4985, 0.25, 0.5678], ["O", "8d", 0.2154, 0.0222, 0.6586]], "relaxed_in": "r²SCAN", "starting_structure": "a calculated one from the Materials Project"}, "ground_state": {"method": "r²SCAN", "program": "dft", "energy_above_hull_meV_per_atom": 7, "magnetic_order": "none"}, "notes_on_the_results": {"notes": ["The static permittivity is too unsure to count as a result. A vibration at Γ is imaginary, at 27i cm⁻¹, so in r²SCAN the crystal would distort, unless zero-point motion or heat holds it. The ions' response holds only at a minimum. Moving the atoms along the vibration at 27i cm⁻¹ would lower the space group to P2_12_12_1. From the electrons and the real vibrations alone, the static permittivity would be 5.32 along a, 7.44 along b and 8.43 along c, with a mean of 7.06. That leaves out a polar vibration that came out imaginary or at zero, so a real crystal's value may be far higher for a field along that vibration's dipole.", "The lowest optical vibration's kinetic energy is 95% O, and the highest one's 99% O.", "By site, the lowest vibration's kinetic energy is 57% O3 and 37% O1.", "The structure's symmetry forbids piezoelectricity.", "The remaining notes are on the crystal's structure and ground state.", "The crystal lies 7 meV per atom above another structure of this formula, a measured one (COD 2107023) in space group C2/m."]}, "run_times": {"this_property": ["r²SCAN DFPT Γ-point phonons, permittivity and Born charges with their ground state (28 atoms, 18 k-points, further k-points of its own for the field's response): 2.5 min on 4 vCPUs (AMD EPYC 9R45)."]}}